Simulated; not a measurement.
{"formula": "Ra2GeF8", "space_group": "C2/m", "property": "band gap", "method": {"name": "HSE06, without phonons or spin–orbit coupling, but for the values that name the coupling", "program": "dft"}, "notes": ["The change that spin–orbit coupling makes to the gap is from HSE06 made self-consistent with it.", "Coordinates of k are in the reciprocal axes of the conventional cell.", "The remaining notes are on the crystal's structure and ground state.", "Nearly all the compounds of Ra from which the hull is built are copies of like elements' compounds, so a missing competing phase is likelier than usual."], "structure": {"cell": {"a": 6.335, "b": 15.464, "c": 4.743, "beta": 129.53}, "sites": [["Ra", "4g", 0, 0.3408, 0], ["Ge", "2a", 0, 0, 0], ["F", "4h", 0, 0.2428, 0.5], ["F", "4i", 0.2174, 0, 0.8768], ["F", "8j", 0.2114, 0.0844, 0.3225]], "relaxed_in": "r²SCAN", "starting_structure": "a guess, made by putting other elements into another crystal's structure, with its cell estimated from like compounds, by learned potentials and a fit to DFT's volumes"}, "values": {"band_gap_eV": 7.98, "gap_type": "indirect, but nearly direct", "valence_top_at": "zone-boundary point k = (0, 0, 0.5)", "conduction_bottom_at": "Γ", "least_direct_gap_eV": 8.0, "least_direct_gap_at": "Γ", "band_gap_with_spin_orbit_eV": 7.88, "gap_type_with_spin_orbit": "indirect", "least_direct_gap_with_spin_orbit_eV": 7.94}, "ground_state": {"method": "r²SCAN", "program": "dft", "energy_above_hull_meV_per_atom": 15, "band_gap_eV": 6.64, "band_gap_with_spin_orbit_eV": 6.59, "magnetic_order": "none"}, "notes_on_the_results": {"on_the_method": {"known_error": "In our tests on 19 halides to which it gave over 6 eV, HSE06 was 2 eV narrower than the measured gap on average."}}, "run_times": {"this_property": ["HSE06 single point with band energies (11 atoms, 32 k-points, bands at 4 k-points): 63 s on 16 vCPUs (Intel Xeon).", "HSE06 single point (11 atoms, 24 k-points): 21 s on 16 vCPUs (Intel Xeon).", "HSE06+SOC single point (11 atoms, 24 k-points): 3.8 min on 32 vCPUs (Intel Xeon).", "Together these used 2.4 vCPU-hours."]}}